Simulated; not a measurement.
{"formula": "LiTiCoSi", "space_group": "F-43m", "property": "effective masses", "method": {"name": "r²SCAN without spin–orbit coupling or phonons, as the bare bands' conductivity masses, averaged over each edge's carriers at 300 K", "program": "The DFT code and BoltzTraP2 26.3.1"}, "notes": ["The distance to the next band is the least at one k-point, among the states within 0.1 eV of the edge.", "The remaining notes are on the crystal's structure and ground state.", "In an intermetallic compound, boride, carbide or silicide of a transition metal, the gap in r²SCAN can be too wide as well as too narrow."], "caution": "Some of these results are doubtful; see the notes after them.", "values": {"electron_mass_mₑ": 4.1, "electron_density_of_states_mass_mₑ": 14, "effective_density_of_conduction_states_at_300_K_per_cm3": 1.3e+21, "conduction_bottom_at": "X", "distance_to_the_next_conduction_band_eV": 0.0, "hole_mass_mₑ": 1.5, "hole_density_of_states_mass_mₑ": 6.1, "effective_density_of_valence_states_at_300_K_per_cm3": 3.8e+20, "valence_top_at": "L", "distance_to_the_next_valence_band_eV": 0.0}, "structure": {"cell": {"a": 5.701}, "sites": [["Li", "4a", 0, 0, 0], ["Ti", "4c", 0.25, 0.25, 0.25], ["Co", "4b", 0.5, 0.5, 0.5], ["Si", "4d", 0.75, 0.75, 0.75]], "relaxed_in": "r²SCAN", "starting_structure": "a calculated one from the Open Quantum Materials Database"}, "ground_state": {"method": "r²SCAN", "program": "dft", "energy_above_hull_meV_per_atom": 0, "magnetic_order": "none"}, "notes_on_the_results": {"notes": ["Two bands meet at the conduction bottom, to within 5 meV.", "Two bands meet at the valence top, to within 5 meV."], "on_the_method": {"known_error": "We have no test on bands as narrow as its electrons', whose masses depend strongly on the functional, and whose real carriers often hop as small polarons."}}, "run_times": {"this_property": ["r²SCAN single point with band energies, 6 runs (4 atoms, 6×6×6 k-mesh): from 4 s (bands at 10 k-points) to 9 s (bands at 320 k-points) on 4 vCPUs (Intel Xeon), summing to 41 s.", "BoltzTraP2, band interpolation and Boltzmann transport (4 atoms, 4 bands, 517 irreducible k-points): 50 s on 4 vCPUs (AMD EPYC).", "Together these used 6.1 vCPU-minutes."]}}